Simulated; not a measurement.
{"formula": "C8H14ClGaN6S2", "space_group": "P-1", "property": "point defect", "of": {"defect": "Br on Cl's site"}, "method": {"name": "r²SCAN+rVV10 supercell at one k-point, searched from several starting structures in PBEsol, corrected for its size, and set against HSE06's band edges", "program": "VASP 6.6.1, with our DFT code for the band edges and the permittivity, and pydefect 0.10.1 for the correction"}, "notes": ["Charges from +2 to −2 were calculated, in a supercell of 192 atoms whose images lie 13.2 Å apart. There, at one mean-value k-point, away from Γ, VASP relaxed 15 defect structures with PBEsol, and then, with r²SCAN+rVV10, the best at each charge that the defect held. A relaxation stops, often at its first step in the second functional, once it is predicted to gain under 4 meV more in the first or 8 meV in the second, and that gain is counted. One that runs out of steps may have up to 50 meV left. The size correction (after Kumagai and Oba) uses a static permittivity of 3.3 to 5.5 by axis.", "An electron that might trap itself beside it wasn't sought. Only the nearest neighbours are listed, so longer bonds may be left out."], "caution": "Some of these results are doubtful; see the notes after them.", "values": {"host_band_gap_eV": 2.27, "stable_charges": [0], "transition_levels": [], "formation_energy_with_fermi_level_at_valence_band_top_eV": {"0": -0.01}, "formation_energy_with_fermi_level_in_mid_gap_eV": -0.01, "growth_for_these_energies": {"chemical_potentials_from_elements_at_0_K_eV": {"Br": -1.57, "Cl": -2.21}, "in_equilibrium_with": ["the phases into which the crystal would decompose, in its place", "elemental C", "solid C₃H₆N₆", "solid NH₄Cl from the Materials Project", "solid NH₄Br from the Materials Project"]}}, "structure": {"cell": {"a": 7.432, "b": 8.3, "c": 12.78, "alpha": 71.93, "beta": 87.4, "gamma": 63.33}, "sites": [["Ga", "2i", 0.0586, 0.1718, 0.1995], ["C", "2i", 0.0292, 0.8267, 0.2345], ["C", "2i", 0.0585, 0.3017, 0.7665], ["C", "2i", 0.2068, 0.7694, 0.3089], ["C", "2i", 0.2396, 0.7585, 0.9803], ["C", "2i", 0.237, 0.1644, 0.5373], ["C", "2i", 0.3285, 0.5693, 0.3809], ["C", "2i", 0.4687, 0.0165, 0.3213], ["C", "2i", 0.4913, 0.7768, 0.0878], ["N", "2i", 0.0433, 1.0002, 0.8347], ["N", "2i", 0.1962, 0.9326, 0.913], ["N", "2i", 0.2557, 0.9044, 0.3017], ["N", "2i", 0.3672, 0.9997, 0.6288], ["N", "2i", 0.3829, 0.6809, 0.0655], ["N", "2i", 0.4246, 0.8716, 0.357], ["H", "2i", 0.0151, 0.561, 0.2983], ["H", "2i", 0.0483, 0.325, 0.8468], ["H", "2i", 0.123, 0.1344, 0.509], ["H", "2i", 0.1629, 0.2917, 0.5626], ["H", "2i", 0.2199, 0.2324, 0.7572], ["H", "2i", 0.2653, 0.5416, 0.4598], ["H", "2i", 0.3238, 0.1934, 0.4693], ["H", "2i", 0.3288, 0.8921, 0.6574], ["H", "2i", 0.3307, 0.4693, 0.3414], ["H", "2i", 0.3847, 0.9179, 0.0907], ["H", "2i", 0.4176, 0.3101, 0.8326], ["H", "2i", 0.4258, 0.5439, 0.1117], ["H", "2i", 0.41, 0.2062, 0.9762], ["H", "2i", 0.4825, 0.543, 0.399], ["S", "2i", 0.1228, 0.6208, 0.97], ["S", "2i", 0.3332, 0.229, 0.2114], ["Cl", "2i", 0.1532, 0.7201, 0.6782]], "relaxed_in": "r²SCAN+rVV10", "starting_structure": "a measured one from the Crystallography Open Database"}, "ground_state": {"method": "r²SCAN+rVV10", "program": "our DFT code", "energy_above_hull_meV_per_atom": 221, "magnetic_order": "none"}, "notes_on_the_results": {"notes": ["Aligned by the mean electrostatic potential, HSE06's valence-band top lies 0.36 eV below r²SCAN+rVV10's, and its conduction-band bottom 0.30 eV above r²SCAN+rVV10's, whose gap is 1.61 eV with the supercell's settings. Unless it is said below, a deep level stays put while those edges move, so its depth changes by that edge's shift.", "The defect is neutral at every Fermi level, with no level in the gap.", "At a charge of 0, it has 2 H at 2.34 to 2.82 Å and 1 Ga at 2.42 Å, where Cl had 1 Ga at 2.26 Å and 2 H at 2.28 to 2.80 Å.", "By these energies the crystal can't form from Cl₂, H₂ and N₂ at 1000 K and 1 bar (−1.20 eV for Cl, −0.71 eV for H and −1.03 eV for N), so, of the growths that its competing phases allow, the one that needs the least of those gases is taken, whether or not it is the best. These energies put the crystal 221 meV per atom above its competing phases of other formulas, so it is taken as level with them, which narrows the chemical potentials' range or fixes them.", "No growth is in equilibrium with so unstable a crystal. Its own atoms' chemical potentials are on average 0.22 eV higher than those that are used, and one element's may be many times that, which would shift the formation energies, but not the levels. When neutral it costs about nothing, so it mixes freely with the host.", "The remaining notes are on the crystal's structure and ground state.", "Its volume ends 5% smaller than in the measured structure from which it began. The calculation leaves out thermal and zero-point expansion.", "In our tests on crystals of molecules, so narrow a gap in r²SCAN+rVV10 was typically 25 to 40% narrower than HSE06's, which may itself be too narrow."], "on_the_method": {"known_error": "This sort of defect wasn't checked systematically, but donors' levels deeper than 0.1 eV were 0.4 eV from measured ones on average, and anion vacancies' 0.6 eV; formation energies were 0.5 eV off for Schottky and Frenkel pairs, nearly all in halides, and a like calculation of neutral oxygen vacancies was 0.8 eV off."}}, "run_times": {"this_property": ["Our DFT code, r²SCAN single point, 2 runs (64 atoms): 10 s (18 k-points) and 33 s (75 k-points) on 16 vCPUs (Intel Xeon).", "Our DFT code, r²SCAN single point with band energies, 3 runs (64 atoms): from 30 s (18 k-points, bands at 38 k-points) to 63 s (18 k-points, bands at 95 k-points) on 16 vCPUs (Intel Xeon), summing to 2.2 min.", "Our DFT code, HSE06 single point with band energies (64 atoms, 18 k-points, bands at 2 k-points): 6.1 min on 32 vCPUs (Intel Xeon).", "Our DFT code, r²SCAN DFPT Γ-point phonons, permittivity and Born charges with their ground state (64 atoms, 24 k-points, further k-points of its own for the field's response): 3.7 min on 16 vCPUs (AMD EPYC).", "pydefect, finite-size charge corrections, 12 runs: 2 to 3 s each on 4 vCPUs (AMD EPYC), summing to 29 s.", "Its runs, timed or not, include those on the perfect crystal, and any on an element, but not those behind its hull of competing phases."]}}